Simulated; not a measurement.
{"formula": "Ba3Ag2In4", "space_group": "C2/m", "property": "plasma frequency and Fermi velocity", "method": {"name": "r²SCAN", "program": "The DFT code and BoltzTraP2 26.3.1", "known_error": "In our tests on 28 metals, its plasma frequencies missed the measured ones by 13% in the median and were mostly too high, most of all in the magnets Fe and FeSn, at 1.7 and 2.6 times the measured."}, "notes": ["BoltzTraP2 interpolated the bands from 1593 irreducible k-points. The sums over the Fermi surface are at 300 K, without spin–orbit coupling. The plasma frequency is Drude's, unscreened. All electrons are taken to have one mean free path λ, which isn't calculated. Correlations that make electrons heavier are left out."], "values": {"plasma_frequency_eV": 2.72, "rms_fermi_velocity_1e5_m_per_s": 3.53, "resistivity_times_mean_free_path_1e-16_ohm_m2": 27.1, "lowest_plasma_frequency_eV": 2.11, "highest_plasma_frequency_eV": 3.38, "resistivity_times_mean_free_path_along_best_axis_1e-16_ohm_m2": 18.9, "resistivity_times_mean_free_path_along_worst_axis_1e-16_ohm_m2": 40.1}, "structure": {"cell": {"a": 12.429, "b": 5.018, "c": 9.864, "beta": 111.31}, "sites": [["Ba", "2a", 0, 0, 0], ["Ba", "4i", 0.315, 0, 0.3558], ["Ag", "4i", 0.4075, 0, 0.7354], ["In", "4i", 0.0147, 0, 0.3552], ["In", "4i", 0.2555, 0, 0.9171]], "relaxed_in": "r²SCAN", "starting_structure": "a calculated one from the Alexandria database"}, "ground_state": {"method": "r²SCAN", "program": "dft", "energy_above_hull_meV_per_atom": 41, "magnetic_order": "none"}, "notes_on_the_results": {"notes": ["The plasma frequency is 3.38 eV along b, 2.52 at 9° from the normal to the ab plane and 2.11 at 9° from a, with a root mean square of 2.72. On their own k-mesh, these sums have 0.73 states per eV and atom at the Fermi level.", "The resistivity times λ is 18.9 × 10⁻¹⁶ Ω m² along b, 30.3 normal to the ab plane and 40.1 along a, with a harmonic mean of 27.1."]}, "run_times": {"this_property": ["r²SCAN single point with band energies, 7 runs (9 atoms, 180 k-points): from 12 s (bands at 82 k-points) to 48 s (bands at 320 k-points) on 16 vCPUs, summing to 3.6 min.", "BoltzTraP2, band interpolation and Boltzmann transport, 4 runs (9 atoms, 6 bands): from 4 s (82 irreducible k-points) to 13 s (1,593 irreducible k-points) on 4 vCPUs (AMD EPYC), summing to 25 s.", "Together these used 60 vCPU-minutes."]}}